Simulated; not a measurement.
{"formula": "Al", "space_group": "Fm-3m", "property": "lattice thermal conductivity", "of": {"temperature_K": 300}, "method": {"name": "the phonons' Boltzmann equation with three-phonon, four-phonon and isotope scattering but none by electrons, and wave-like tunnelling between branches, on forces from r²SCAN", "program": "The DFT code, phono3py 4.13 and FourPhonon 1.3, with our own scripts for the force constants", "known_error": "In our test on six metals, against the lattice's part in published calculations that have the electrons' scattering, three came within 15% and three were about 2 to 4 times too high, and four carbides and nitrides that we checked for their high values were 4 to 9 times too high."}, "notes": ["The conductivity is a mean over directions, for the perfect lattice as it is at 0 K, whether or not that survives to this temperature.", "The force constants were fitted to the forces in 66 randomly displaced supercells.", "In r²SCAN the crystal has no gap, or one of under 0.1 eV. Heat that electrons carry, which is most of a good metal's, is left out, and so is their scattering of phonons. In our test, InAs, InSb and black phosphorus, whose calculated gaps are under 0.1 eV, came within 13% of their measured conductivities. Cu, TiC and θ-TaN came within 15% of the lattice's part in published calculations that have that scattering, but W was 4 times as high. Al was about 2 to 3.5 times as high as published even without it.", "The strongest bonds set the cubic forces' share, which says little of a loosely held atom.", "The carriers' medians are weighted by the heat that each mode carries, and that of the free path needn't be the product of the other two. These medians follow whichever modes still carry the heat, so more scattering can raise them.", "Branches are counted from the lowest at each wavevector.", "The phonons' mesh has 29,791 wavevectors, and a listed mode's share of the heat is that of all its equivalent wavevectors together. The modes nearest Γ also stand for the longer waves that the mesh misses, so their shares, and those of the lowest frequencies, depend on the mesh. The four-phonon rates are sampled at random, so the lifetime and share of a mode that is scattered mostly that way can be far off.", "The grains' walls are taken to scatter every phonon.", "The heat capacity and the diffusivity too are the vibrations' alone.", "The supercells' electrons are smeared by 0.2 eV, which weakens any anomaly that comes from the Fermi surface.", "Wavevectors q are in the reciprocal axes of the conventional cell."], "caution": "The crystal's structure or ground state is in some doubt; see the notes after the results.", "values": {"conductivity_W_per_m_K": 21, "isotopically_pure_conductivity_W_per_m_K": 21, "conductivity_in_100_nm_grains_W_per_m_K": 17, "lattice_thermal_diffusivity_mm2_per_s": 8.9, "isochoric_heat_capacity_MJ_per_m3_K": 2.34, "heat_carriers": {"median_free_path_nm": 13, "median_speed_km_per_s": 3.5, "median_lifetime_ps": 3.0, "percent_of_heat_capacity_that_carries_half_the_heat": 15}, "frequency_below_which_heat_is_carried_cm-1": {"50%": 198, "90%": 267}, "percent_of_heat_by_frequency_cm-1": {"0 to 50": 8, "50 to 100": 9, "100 to 150": 10, "150 to 200": 25, "200 to 250": 32, "250 to 300": 15, "over 300": 3}, "percent_of_heat_by_branch": {"1": 22, "2": 46, "3": 32}, "modes_that_carry_the_most_heat": [{"branch": 3, "at": "q = (2/31, 0, 0)", "equivalent_wavevectors": 6, "frequency_cm-1": 40, "speed_km_per_s": 7.4, "lifetime_ps": 87, "percent_of_heat": 2.0}, {"branch": 3, "at": "q = (1/31, 1/31, 1/31)", "equivalent_wavevectors": 8, "frequency_cm-1": 36, "speed_km_per_s": 7.7, "lifetime_ps": 46, "percent_of_heat": 1.7}, {"branch": 3, "at": "q = (3/31, 1/31, 1/31)", "equivalent_wavevectors": 24, "frequency_cm-1": 67, "speed_km_per_s": 7.4, "lifetime_ps": 17, "percent_of_heat": 1.2}, {"branch": 3, "at": "q = (2/31, 2/31, 0)", "equivalent_wavevectors": 12, "frequency_cm-1": 58, "speed_km_per_s": 7.5, "lifetime_ps": 19, "percent_of_heat": 0.7}, {"branch": 2, "at": "q = (1/31, 1/31, 1/31)", "equivalent_wavevectors": 8, "frequency_cm-1": 18, "speed_km_per_s": 3.8, "lifetime_ps": 62, "percent_of_heat": 0.5}, {"branch": 1, "at": "q = (1/31, 1/31, 1/31)", "equivalent_wavevectors": 8, "frequency_cm-1": 18, "speed_km_per_s": 3.8, "lifetime_ps": 62, "percent_of_heat": 0.5}, {"branch": 1, "at": "q = (3/31, 1/31, 1/31)", "equivalent_wavevectors": 24, "frequency_cm-1": 35, "speed_km_per_s": 4.0, "lifetime_ps": 22, "percent_of_heat": 0.4}, {"branch": 3, "at": "q = (4/31, 2/31, 0)", "equivalent_wavevectors": 24, "frequency_cm-1": 90, "speed_km_per_s": 7.2, "lifetime_ps": 7.5, "percent_of_heat": 0.4}], "heat_capacity_weighted_anharmonic_linewidth_percent_of_frequency": 1.5, "cubic_forces_at_classical_thermal_displacements_percent_of_harmonic": 19, "four_phonon_percent_of_heat_carrying_phonons_scattering": 20, "tunnelling_percent_of_conductivity": 0}, "measured": ["Measured: thermal conductivity 222 W/(m K) (99% purity).", "Measured: thermal conductivity 237 W/(m K) (350 K).", "Measured: thermal conductivity 237 W/(m K) (300 K)."], "structure": {"cell": {"a": 3.993}, "sites": [["Al", "4a", 0, 0, 0]], "relaxed_in": "r²SCAN", "starting_structure": "a measured one from the Crystallography Open Database"}, "ground_state": {"method": "r²SCAN", "program": "dft", "energy_above_hull_meV_per_atom": 0, "magnetic_order": "none"}, "notes_on_the_results": {"notes": ["The conductivity would be 44% higher without four-phonon scattering, and 23% lower in the relaxation-time approximation. The rise without four-phonon scattering is more than those collisions' share suggests, partly since it rests on modes with little other scattering, which are sampled coarsely.", "Our own correction for the longest sound waves, which phono3py's mesh samples poorly, gives 3% of the conductivity.", "A separate calculation of its harmonic spectrum, by frozen waves, found no imaginary mode at its own wavevectors.", "The remaining notes are on the crystal's structure and ground state.", "Learned potentials relaxed some other structures of this formula and put them higher, and DFT didn't calculate them, so one may still be lower."]}, "run_times": {"this_property": ["Drawing of randomly displaced supercells: 1 s on 4 vCPUs (AMD EPYC).", "r²SCAN single point, 70 runs: from 4 s (29 atoms, 45 k-points) to 23 s (28 atoms, 120 k-points) on 16 vCPUs, summing to 11 min.", "phono3py and FourPhonon, phonon Boltzmann transport with three-phonon scattering and randomly sampled four-phonon processes, after a fit of force constants to given forces (1 atom, 29,791 three-phonon q-points): 5.4 min on 16 vCPUs (AMD EPYC).", "Together these used 4.2 vCPU-hours."]}}